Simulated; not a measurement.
{"formula": "La2Sc2Ga2O", "space_group": "I4/mmm", "property": "plasma frequency and Fermi velocity", "method": {"name": "r²SCAN", "program": "The DFT code and BoltzTraP2 26.3.1", "known_error": "In our tests on 28 metals, its plasma frequencies missed the measured ones by 13% in the median and were mostly too high, most of all in the magnets Fe and FeSn, at 1.7 and 2.6 times the measured."}, "notes": ["BoltzTraP2 interpolated the bands from 840 irreducible k-points. The sums over the Fermi surface are at 300 K, without spin–orbit coupling. The plasma frequency is Drude's, unscreened. All electrons are taken to have one mean free path λ, which isn't calculated. Correlations that make electrons heavier are left out."], "values": {"plasma_frequency_eV": 1.57, "rms_fermi_velocity_1e5_m_per_s": 2.67, "resistivity_times_mean_free_path_1e-16_ohm_m2": 58.7, "lowest_plasma_frequency_eV": 1.54, "highest_plasma_frequency_eV": 1.63, "resistivity_times_mean_free_path_along_best_axis_1e-16_ohm_m2": 52.7, "resistivity_times_mean_free_path_along_worst_axis_1e-16_ohm_m2": 62.3}, "structure": {"cell": {"a": 4.393, "c": 16.34}, "sites": [["La", "4e", 0, 0, 0.1671], ["Sc", "4c", 0, 0.5, 0], ["Ga", "4e", 0, 0, 0.3788], ["O", "2a", 0, 0, 0]], "relaxed_in": "r²SCAN", "starting_structure": "a calculated one from the Alexandria database"}, "ground_state": {"method": "r²SCAN", "program": "dft", "energy_above_hull_meV_per_atom": 0, "magnetic_order": "none"}, "notes_on_the_results": {"notes": ["The plasma frequency is 1.54 eV in the ab plane and 1.63 along c, with a root mean square of 1.57. On their own k-mesh, these sums have 0.30 states per eV and atom at the Fermi level.", "The resistivity times λ is 62.3 × 10⁻¹⁶ Ω m² in the ab plane and 52.7 along c, with a harmonic mean of 58.7."]}, "run_times": {"this_property": ["r²SCAN single point with band energies, 2 runs (7 atoms, 400 k-points): 13 s (bands at 60 k-points) and 19 s (bands at 157 k-points) on 4 vCPUs (AMD EPYC).", "r²SCAN single point with band energies, 5 runs (7 atoms, 400 k-points): from 11 s (bands at 320 k-points) to 21 s (bands at 840 k-points) on 16 vCPUs (AMD EPYC), summing to 74 s.", "BoltzTraP2, band interpolation and Boltzmann transport, 4 runs (7 atoms): from 3 s (5 bands, 335 irreducible k-points) to 6 s (5 bands, 840 irreducible k-points) on 4 vCPUs (Intel Xeon), summing to 17 s.", "Together these used 23 vCPU-minutes."]}}